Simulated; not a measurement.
{"property": "capture of carriers at a defect's level", "host": "β-Ga₂O₃", "formula": "Ga2O3", "space_group": "C2/m", "defect": "C on a site of O", "symbol": "C_O", "level": "(+3/+2)", "lies_on": "site 1 of O's 3 kinds (3 Ga at a mean 1.91 Å in the crystal)", "method": "Every value is calculated by DFT, and not measured, in our plane-wave PAW DFT code. Each is under its method's name: the screened hybrid HSE06; DD-r²SCAN, which is r²SCAN with a share of 1/ε∞ = 0.265 of unscreened exact exchange; the middle-range hybrid HISS; or plain r²SCAN, whose gap is too narrow. The cell has 170 sites, on r²SCAN's lattice, with one mean-value k-point and smooth cutoffs centred on 510 eV (HSE06 and HISS) and 540 eV (DD-r²SCAN and r²SCAN). Each charge's start came from a search of many sites, shapes and spins in r²SCAN and HSE06, on an earlier build. HSE06 relaxed those starts. To find two states that a downhill path joins, one charge's structure is then given the other charge and relaxed. Each method relaxed both states at those spins, and followed each along the line through the minima, with closed shells kept unpolarised. Lower electronic states were searched for at both minima's structures, and not at the other points. The points take a looser SCF tolerance than the default, which moved a test's energy by under 0.2 meV. Where the carrier leaves its orbital on the defect, the difference of the two curves is extended as a straight line. Levels have Kumagai and Oba's correction (Phys. Rev. B 89, 195205), and count from that method's own band edges. The ions beyond the cell are added, as a second vibration that a point charge displaces, to the relaxation energies, Huang–Rhys factors, light, barriers and cross-sections. Cross-sections follow Alkauskas, Yan and Van de Walle (Phys. Rev. B 90, 075202), on each method's anharmonic curves. All take HSE06's electron–phonon coupling with the bands within 26 meV of the edge, uncorrected for the cell's charge, and a point charge's Sommerfeld factor at HSE06's harmonic mean mass. That analysis is by our own code. There is no spin–orbit coupling, dispersion term, vibrational entropy or narrowing of the gap by vibrations.", "lab_check": {"result": "This kind missed most of the marks that were set before it was compared with measurements. Only its levels passed. The figures are HSE06's, mostly for Si, Ge and GaN, and no gate oxide or silicon nitride was checked.", "levels": "Passed in HSE06 and DD-r²SCAN, and missed in the other two. 55 of 57 were found, and missed by 0.13 eV on average (10% of the gap), and by up to 0.67. DD-r²SCAN's missed by 0.13, HISS's by 0.18 and r²SCAN's by 0.28. Differences within a host missed by 0.14 eV, which is 90% of their mean size, though those over 0.2 eV had the right sign in 93% of pairs. The only three in oxides (Ga₂O₃ and ZnO) were all about 0.4 eV too shallow (34 to 71% of their depth). HSE06's gaps of GaN and AlN are 8% too narrow, and the other hybrids' 5 to 16% too wide. Oxides' gaps may be further off.", "relaxation_energies": "Missed. 20 were too large by 0.17 eV on average (53% of the measured mean), as an offset and not a factor, and the other hybrids' were larger still. In GaN about 0.07 eV of that comes from how the measured ones are defined. Changes within a host were good to 28%, and those over 0.1 eV had the right sign in 96% of pairs. Ten phonon energies were 37% too low, largely as they leave out the ions beyond the cell.", "light": "Missed. All 16 energies were too low, by 0.45 eV on average (17%; DD-r²SCAN's missed by 12% and HISS's by 11%) and by up to 1.3 in ZnO, though changes over 0.2 eV within a host all had the right sign. Ten widths in GaN were within 11% on average, but their order was unreliable.", "cross_sections": "Missed badly. 30 of 44 got a value. The 16 that release under three times their relaxation energy were off by a median factor of 10, and by up to 10⁵. The other 14 were off by a median factor of about 6,000, and by up to 10¹⁰ or more, nearly all too low, as were all 7 at attractive centres.", "barriers": "Missed. The cross-sections' own had a value for only 11, which missed by 0.02 eV on average, or as much as their size. Of the 16 classical barriers on the curves, 8 were under 0.1 eV, and the rest were 0.12 to 2.3 eV. So a high barrier or a small cross-section here doesn't show that the real capture is slow."}, "known_error": "A random sample, of 69 levels of 25 defects, was repeated in HSE06 in a cell about twice as large, at one k-point. In gaps over 2 eV the levels moved by 0.3% of the gap on average, the relaxation energies by 1.5% of their mean and the barriers by 5% of theirs. In narrower gaps those were 1.3%, 7% and 27%, the last mostly in a few cases. Cross-sections typically moved under twofold, but at worst by over 10⁵ (in Ge). By the later, fuller set of those repeats, about one in nine distances between the minima, and one in seven Huang–Rhys factors, moved by 10% or more. Searching 26 crossings in all coordinates changed their barriers by about 20% of their mean, and lowered 5 by over 0.1 eV. In a small cell, VASP's HSE06 repeated 172 sums of the two relaxation energies to 0.3% of their mean in the wider gaps, and to 0.5% in the narrower. In one more it ended in another electronic state, and was 55% higher. A barrier that rests on an extended curve is rough. Searching 61 defects again, with three times the random moves, found a lower state at 7 of their 183 stable charges (4%).", "definitions": "Q is the mass-weighted distance along the straight line from the higher charge's minimum (x = 0) to the lower's (x = 1). A charge's relaxation energy is its energy at the other's structure above its own minimum. Its phonon energy is from the cell's curvature along Q about that minimum, and its Huang–Rhys factor counts the phonons in its relaxation. A barrier on the curves is the least classical energy at which the two states meet, with the carrier at its band's edge. Tunnelling or a crossing off the line can make a real activation energy far lower, and a repulsive centre's field adds to it. Marcus's is (released − λ)²/4λ, for the mean relaxation energy λ, where the two are within twofold. A capture is inverted if it releases more than the final charge's relaxation energy. Light's energies are vertical ones, between the level and that band's edge. They're given where they lie in the gap and both charges keep the carrier on the defect, and don't show that it glows. A width is at half height, for a Gaussian. It takes one vibration along the line for all those in the cell, and so is narrower than they would give wherever soft and stiff ones both take part. A cross-section is for direct capture by many phonons alone, into one final structure, and is the coefficient over √(3kT/m), with the density-of-states mass. It leaves out capture through excited or hydrogen-like states, other vibrations, Auger capture and light, so a real one can be far larger. The carrier is taken to be in its band, though many oxides trap holes by themselves. A host's atom between the sites, with an empty site beside it, has sometimes just swung aside by about 1 Å, with its bonds whole. A small v is a vacancy.", "notes_with_values_in_HSE06_unless_they_name_another_method": ["In this host HSE06 traps a hole with no defect, about 0.24 eV from its band's edge. So a defect binds one only by as much as its level is deeper than that."], "band_gap_eV": {"HSE06": 4.21, "DD-r²SCAN": 5.54, "HISS": 5.39, "r²SCAN": 3.02}, "level_above_valence_band_eV": {"HSE06": 1.64, "DD-r²SCAN": 2.41, "HISS": 2.27, "r²SCAN": 0.82}, "distance_between_the_minima_u½Å": {"HSE06": 2.93, "DD-r²SCAN": 2.94, "HISS": 2.99, "r²SCAN": 2.81}, "longest_move_of_an_atom_Å": {"HSE06": 0.18, "DD-r²SCAN": 0.18, "HISS": 0.19, "r²SCAN": 0.18}, "part_of_each_relaxation_energy_from_ions_beyond_the_cell_eV": 0.3, "states": [{"charge": 3, "net_spin_μB": 1, "structure_in_HSE06": "One C lies between the sites, with 1 O at 1.20 Å and 2 Ga at 2.12 to 2.36 Å. A 3-fold site of O is empty, 1.06 Å from the C. Of the host's other atoms, these have drawn apart: Ga–O from 1.94 to 3.07 Å and O–Ga from 1.94 to 2.53 Å.", "relaxation_energy_eV": {"HSE06": 1.3, "DD-r²SCAN": 1.42, "HISS": 1.47, "r²SCAN": 1.13}, "phonon_energy_meV": {"HSE06": 30, "DD-r²SCAN": 32, "HISS": 32, "r²SCAN": 30}, "Huang_Rhys_factor": {"HSE06": 37.0, "DD-r²SCAN": 39.0, "HISS": 41.0, "r²SCAN": 32.0}}, {"charge": 2, "net_spin_μB": 0, "structure_in_HSE06": "One O lies between the sites, with 1 C at 1.27 Å and 2 Ga at 1.99 to 2.45 Å. One C lies 0.95 Å from a 3-fold site of O, with 1 O at 1.27 Å and 2 Ga at 1.99 to 2.07 Å. A 3-fold site of O is empty, 1.02 Å from the O and 2.20 Å from the C. Those two atoms are 1.27 Å apart.", "relaxation_energy_eV": {"HSE06": 1.47, "DD-r²SCAN": 1.59, "HISS": 1.65, "r²SCAN": 1.34}, "phonon_energy_meV": {"HSE06": 37, "DD-r²SCAN": 39, "HISS": 39, "r²SCAN": 36}, "Huang_Rhys_factor": {"HSE06": 36.0, "DD-r²SCAN": 37.0, "HISS": 38.0, "r²SCAN": 33.0}}], "electron_capture": {"reaction": "C_O(+3) + e⁻ → C_O(+2)", "centre": "attractive", "energy_released_eV": {"HSE06": 2.57, "DD-r²SCAN": 3.13, "HISS": 3.12, "r²SCAN": 2.2}, "barrier_rests_on_an_extended_curve_in": "HSE06 and DD-r²SCAN", "Marcus's_barrier_eV": {"HSE06": 0.25, "DD-r²SCAN": 0.44, "HISS": 0.39, "r²SCAN": 0.19}, "emitted_light_eV": {"HSE06": 1.1, "DD-r²SCAN": 1.55, "HISS": 1.47, "r²SCAN": 0.86}, "its_width_at_0_K_eV": {"HSE06": 0.58, "DD-r²SCAN": 0.61, "HISS": 0.62, "r²SCAN": 0.56}, "absorbed_light_that_frees_the_carrier_eV": {"HSE06": 3.88, "DD-r²SCAN": 4.55, "HISS": 4.6}, "doubts_on_the_cross_section": "An attractive centre often captures much faster through its hydrogen-like states.", "direct_multiphonon_cross_section_at_300_K_cm²": {"HSE06": 1.2e-16, "DD-r²SCAN": 1.5e-18, "HISS": 5.3e-18, "r²SCAN": 6.6e-16}, "its_range_among_the_hybrids_in_decades": 1.9, "in_HSE06": {"coupling_eV_per_u½Å": 0.012, "coupling_taken_at": "C_O(+2)", "Sommerfeld_factor_at_300_K": 23.0, "coefficient_at_300_K_cm³_per_s": 2.8e-09, "cross_section_cm²": {"150 K": 5e-17, "450 K": 2.8e-16}, "its_activation_energy_near_300_K_eV": 0.05}}, "hole_capture": {"reaction": "C_O(+2) + h⁺ → C_O(+3)", "centre": "repulsive", "energy_released_eV": {"HSE06": 1.64, "DD-r²SCAN": 2.41, "HISS": 2.27, "r²SCAN": 0.82}, "barrier_on_the_curves_eV": {"HSE06": 0.03, "r²SCAN": 0.03}, "Marcus's_barrier_eV": {"HSE06": 0.01, "DD-r²SCAN": 0.14, "HISS": 0.08, "r²SCAN": 0.03}, "emitted_light_eV": {"HSE06": 0.33, "DD-r²SCAN": 0.99, "HISS": 0.8}, "its_width_at_0_K_eV": {"DD-r²SCAN": 0.56, "HISS": 0.58}, "absorbed_light_that_frees_the_carrier_eV": {"HSE06": 3.11, "DD-r²SCAN": 4.0, "HISS": 3.92, "r²SCAN": 2.16}, "doubts_on_the_cross_section": "A point charge overstates the repulsion of so heavy or weakly screened a carrier.", "direct_multiphonon_cross_section_at_300_K_cm²": {"HSE06": 1.7e-24, "DD-r²SCAN": "under 1e-24", "HISS": "under 1e-24", "r²SCAN": 1.2e-24}, "in_HSE06": {"coupling_eV_per_u½Å": 0.0055, "coupling_taken_at": "C_O(+3)", "Sommerfeld_factor_at_300_K": 2.8e-09, "coefficient_at_300_K_cm³_per_s": 1e-17, "cross_section_cm²": {"150 K": "under 1e-24", "450 K": 2.8e-23}}}, "agreement_between_methods": {"the_level_lies": {"in the gap's lower half": "HSE06, DD-r²SCAN, HISS and r²SCAN"}, "the_lower_barrier_on_the_curves_is": {"the hole's": "HSE06, DD-r²SCAN, HISS and r²SCAN"}, "the_electron's_capture_is": {"inverted": "HSE06, DD-r²SCAN, HISS and r²SCAN"}, "the_hole's_capture_is": {"inverted": "HSE06, DD-r²SCAN and HISS", "not inverted": "r²SCAN"}, "range_of_λ_among_the_hybrids_as_percent_of_its_mean": 12}, "atoms_in_HSE06": {"orbital_that_takes_the_carrier": "By Löwdin's projections at x = 0.5 and one k-point, which can make like atoms differ, it has 43% on C1 (mostly p), 14% on O1 (mostly p), 8% on Ga1 (mostly p) and 8% on Ga2 (mostly p), and 1% on the half of the atoms that is furthest from the defect.", "bonds_and_near_distances_that_change_most_Å_from_+3_to_+2": ["Ga2–C1 2.358 → 2.070", "Ga4–O1 2.159 → 1.991", "Ga1–C1 2.117 → 1.994", "O1–C1 1.199 → 1.272", "Ga2–O4 1.915 → 1.987", "Ga2–O3 2.015 → 2.086"], "columns": "atom | place at x = 0, in Å from the defect's middle | move to x = 1, in Å | moments at x = 0 and 1, in μB | Bader charges likewise", "nearest_atoms": ["C1 | 0.35 -0.33 -0.23 | -0.12 0.00 0.09 | 0.43 0.00 | 0.61 0.19", "O1 | 1.46 -0.72 -0.44 | -0.03 0.07 0.03 | 0.17 0.00 | -1.27 -1.27", "Ga1 | -0.86 0.30 -1.84 | 0.05 0.00 0.13 | 0.10 0.00 | 1.88 1.80", "Ga2 | -0.78 -1.33 1.59 | 0.10 0.07 -0.12 | 0.07 0.00 | 1.99 1.92", "Ga3 | -0.76 2.02 1.60 | 0.00 -0.01 0.01 | 0.01 0.00 | 2.01 2.01", "O2 | -0.37 -2.71 0.26 | 0.02 -0.08 -0.05 | 0.03 0.00 | -1.31 -1.33", "O3 | -0.90 0.33 2.73 | 0.02 0.03 0.04 | 0.01 0.00 | -1.33 -1.34", "Ga4 | 2.68 -1.17 1.29 | -0.09 0.02 -0.16 | 0.02 0.00 | 1.97 1.97", "O4 | -0.89 -2.74 2.87 | 0.02 0.04 -0.05 | 0.00 0.00 | -1.34 -1.34"]}, "curves_in_HSE06": {"columns": "x | Q in u½Å | the cell's energy in eV above its own minimum, of C_O(+3) | of C_O(+2). Brackets mark a point that the curve leaves out, as one charge's electrons are changing their state there or before it, and a dash one that wasn't obtained.", "points": ["-1.75 | -5.13 | 2.526 | –", "-1.26 | -3.68 | 1.384 | (4.121)", "-0.81 | -2.37 | 0.589 | (3.170)", "-0.38 | -1.11 | 0.134 | 2.089", "0.00 | 0.00 | 0.000 | 1.174", "0.25 | 0.73 | 0.060 | 0.687", "0.50 | 1.47 | 0.245 | 0.317", "0.75 | 2.20 | 0.559 | 0.082", "1.00 | 2.93 | 1.007 | 0.000", "1.33 | 3.90 | 1.805 | 0.157", "1.64 | 4.80 | (2.740) | 0.620", "1.94 | 5.69 | – | 1.422", "2.24 | 6.57 | – | 2.627"]}, "host_crystal": {"primitive_cell_Å": ["0.0000 3.0398 0.0000", "-1.3888 0.0000 5.6410", "6.1283 -1.5199 0.0022"], "supercell_matrix": [[-2, -2, -1], [-4, 1, 0], [1, -1, -2]], "nearest_image_Å": 12.6, "means_over_directions_in_r²SCAN": {"optical_permittivity": 3.78, "static_permittivity": 11.0, "mean_longitudinal_optical_phonon_meV": 80}, "masses_of_one_band_and_valley_in_HSE06": {"electron": {"density_of_states": 0.27, "harmonic_mean": 0.27}, "hole": {"density_of_states": 3.7, "harmonic_mean": 3.6}}}, "notes_on_the_results": {"notes_with_values_in_HSE06_unless_they_name_another_method": ["This C_O(+3) lies 0.58 eV above the lowest that was found at that charge, and so is metastable. The level between the two charges' lowest states is at 2.21 eV from the valence band's edge.", "In C_O(+3), C has left its site.", "C_O(+3) is never the lowest charge (a negative U), by at least 0.15 eV: +4 and 0 are equal at 2.31 eV from the valence band's edge, though their lowest states and its own aren't all on one kind of site.", "C_O(+2) is never the lowest charge (a negative U), by at least 0.06 eV: +4 and 0 are equal at 2.31 eV from the valence band's edge, though their lowest states and its own aren't all on one kind of site."]}, "run_times": ["HSE06 relaxation and search for lower electronic states in our DFT code, 4 runs (170 atoms): 22 to 29 s each on one H100.", "HSE06 in our DFT code: both charges' relaxations, the points of both curves, and the searches for lower electronic states (170 atoms): 182 s on one H100.", "HSE06 relaxation of the perfect supercell, and band edges in the primitive cell, in our DFT code (170 atoms): 19 s on one H200.", "HSE06 electron–phonon couplings with the band edges in our DFT code (170 atoms): 175 s on one H100.", "DD-r²SCAN in our DFT code: both charges' relaxations, the points of both curves, and the searches for lower electronic states (170 atoms): 341 s on one H100.", "DD-r²SCAN relaxation of the perfect supercell, and band edges in the primitive cell, in our DFT code (170 atoms): 17 s on one H200.", "HISS in our DFT code: both charges' relaxations, the points of both curves, and the searches for lower electronic states (170 atoms): 258 s on one H100.", "HISS relaxation of the perfect supercell, and band edges in the primitive cell, in our DFT code (170 atoms): 51 s on one H200.", "r²SCAN in our DFT code: both charges' relaxations, the points of both curves, and the searches for lower electronic states (170 atoms): 1,052 s on 32 vCPUs (Intel Xeon).", "r²SCAN relaxation of the perfect supercell, and band edges in the primitive cell, in our DFT code (170 atoms): 20 s on 32 vCPUs (AMD EPYC)."]}